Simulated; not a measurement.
{"formula": "SrAgInF6", "space_group": "P4_2nm", "property": "large polarons", "method": {"name": "r²SCAN, by Fröhlich's model and Feynman's solution of it, from the band masses, the Born charges and the vibrations at Γ", "program": "dft", "known_error": "In our tests on six simple semiconductors and halides, the electrons' coupling lay within 20% of the value that follows from measurements in five (listed by Devreese, arXiv:cond-mat/0004497) and was half of it in CuCl (whose measured phonon we took from memory), and holes, edges of d or f bands and compounds of Pb, Bi or Po weren't tested."}, "notes": ["Spin–orbit coupling is left out. Where an edge is made of the levels of In, other than s levels, it can change that carrier's mass severalfold, and the other values change with the mass.", "Masses are in electron masses, at the polar phonons' energy from each band edge, and α is the Fröhlich coupling. The model leaves out short-range forces, which can trap a carrier whatever its α.", "The remaining notes are on the crystal's structure and ground state.", "r²SCAN puts Cu's and Ag's filled d levels too high, so such a compound's gap is typically 1 to 2 eV too narrow, and can close."], "caution": "Some of these results are doubtful; see the notes after them.", "structure": {"cell": {"a": 5.316, "c": 10.843}, "sites": [["Ag", "2a", 0, 0, 0], ["Sr", "2a", 0, 0, 0.3296], ["In", "2a", 0, 0, 0.6644], ["F", "4c", 0.1816, 0.1816, 0.518], ["F", "4c", 0.1846, 0.1846, 0.8078], ["F", "4c", 0.2235, 0.2235, 0.1696]], "relaxed_in": "r²SCAN", "starting_structure": "a calculated one from the Alexandria database"}, "values": {"electron_frohlich_coupling": null, "electron_polaron_binding_meV": null, "electron_polaron_mass_m_e": null, "hole_frohlich_coupling": null, "hole_polaron_binding_meV": null, "hole_polaron_mass_m_e": null, "mean_longitudinal_polar_phonon_meV": null}, "ground_state": {"method": "r²SCAN", "program": "dft", "energy_above_hull_meV_per_atom": 66, "magnetic_order": "none"}, "notes_on_the_results": {"notes": ["A vibration at Γ is too near zero to tell whether the crystal would distort. It lies at 16i cm⁻¹, and its kinetic energy is 100% F.", "ε∞ is 2.25. What follows is for the undistorted crystal, and leaves out any vibration that stays imaginary with the long wave's own field. By the others, 1/ε∞ − 1/ε₀, as a mean over directions, is 0.311. The longitudinal polar modes that screen most lie between 11 and 62 meV. One mean stands for them only roughly. Of all this, only ε∞ counts as a value.", "Electrons, at Γ: the conductivity mass is 0.54, and α uses ⟨√m⟩² = 0.54. Summed over the polar modes, α is 5.08, and with a mean phonon of 32 meV the length √(ħ/2mω) is 14.8 Å. The polaron is bound by 174 meV, and its mass is 2.2. None of these numbers for the electrons counts as a value, since the crystal may distort.", "Holes, at X: their bands are flat in some direction, so they have no mass, and the model doesn't apply."]}, "run_times": {"this_property": ["r²SCAN DFPT Γ-point phonons, permittivity and Born charges with their ground state (18 atoms, 75 k-points, further k-points of its own for the field's response): 71 s on 16 vCPUs (AMD EPYC).", "r²SCAN single point with band energies, 2 runs (18 atoms, 36 k-points): 14 s (bands at 49 k-points) and 15 s (bands at 56 k-points) on 16 vCPUs (AMD EPYC).", "Together these used 27 vCPU-minutes."]}}